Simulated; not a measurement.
{"formula": "Ag3VO4", "space_group": "C2/c", "property": "pair of antisites", "of": {"defect": "Ag and V on each other's sites", "charge": 0}, "method": {"name": "r²SCAN supercell, relaxed in a fixed cell", "program": "dft", "known_error": "It wasn't checked against measurement; in our tests larger cells changed it by up to 0.52 eV, and may change it by more where the two atoms aren't neighbours or leave their sites."}, "notes": ["Two nearby atoms of unlike elements, from among Ag and V, were exchanged in a supercell of 64 atoms that repeats every 10.0 Å, and all atoms were relaxed in the fixed cell.", "Only the neutral defect was calculated, though in a crystal with a gap a charged one may cost less.", "An element's sites are numbered in the order in which the structure lists them.", "The remaining notes are on the crystal's structure and ground state.", "r²SCAN puts Cu's and Ag's filled d levels too high, so such a compound's gap is typically 0.8 to 1.5 eV too narrow, and can close."], "structure": {"cell": {"a": 10.083, "b": 4.986, "c": 10.202, "beta": 115.64}, "sites": [["Ag", "4a", 0, 0, 0], ["Ag", "8f", 0.2378, 0.4528, 0.0945], ["V", "4e", 0, 0.5358, 0.25], ["O", "8f", 0.0931, 0.3329, 0.3979], ["O", "8f", 0.1207, 0.2653, 0.7127]], "relaxed_in": "r²SCAN", "starting_structure": "a measured one from the Crystallography Open Database"}, "values": {"energy_to_exchange_two_nearby_atoms_eV": 3.08}, "ground_state": {"method": "r²SCAN", "program": "dft", "energy_above_hull_meV_per_atom": 0, "magnetic_order": "none"}, "notes_on_the_results": {"notes": ["The cheapest pair is Ag2–V (3.42 Å), whose exchange takes 3.08 eV.", "The mean distance to the atoms that were nearest to each site goes from 2.17 to 1.86 Å with V on Ag2's site (2 O) and from 1.73 to 2.35 Å with Ag on V's site (4 O, which end at 2.08 to 2.90 Å). Those atoms are each site's nearest before the swap, and needn't be so afterwards. The distances that shorten by 0.4 Å or more, to under 3.6 Å, are 1 O–V from 2.46 to 1.63 Å, 1 O–V from 3.42 to 1.70 Å, 1 Ag–Ag from 3.29 to 2.76 Å, 1 Ag–O from 4.05 to 2.71 Å, 1 Ag–O from 3.42 to 2.77 Å, 1 O–V from 3.97 to 2.88 Å and 15 more, which may include new bonds. In all, 1 V and 3 O move by 0.7 to 1.7 Å.", "The crystal's gap in r²SCAN is 1.16 eV, and the swap leaves no level deep in it, and no free electrons or holes. Its filled levels lie up to about 0.1 eV above the valence band.", "A learned potential (PET-OMat) finds the crystal itself ready to distort, which may be its own error, so DFT started from the undistorted crystal. Other minima weren't looked for, and one may be lower. Also relaxed: Ag2–V (3.19 Å), 1.66 eV higher; Ag1–V (3.44 Å), 1.86 eV higher; Ag2–V (3.29 Å), 1.92 eV higher; Ag1–V (3.69 Å), 2.40 eV higher."]}, "run_times": {"this_property": ["The learned potential PET-OMat, relaxations of a supercell with an antisite pair (64 atoms, 5 defect positions): 91 s on 16 vCPUs (AMD EPYC).", "r²SCAN relaxation in a fixed cell, 6 runs (64 atoms, 6 k-points): from 34 s (6 steps) to 2.4 min (28 steps) on 16 vCPUs (AMD EPYC), summing to 9.3 min.", "r²SCAN single point, 12 runs (64 atoms): from 29 s to 41 s (both of those: 6 k-points, spin-polarised) on 16 vCPUs (AMD EPYC), summing to 6.9 min.", "r²SCAN single point, 2 runs (16 atoms): 11 s (64 k-points) and 12 s (24 k-points) on 4 vCPUs (AMD EPYC).", "Together these used 4.8 vCPU-hours.", "Its runs, timed or not, include those on the perfect crystal."]}}